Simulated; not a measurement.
{"step": "Ir(CH2CHCH2)* + O* → Ir* + CH2CH(CH2)O*", "face": "Ir(111)", "about": "Part of a network of reactions for the thermal atomic layer deposition of Ir on itself. The slab was cut from the crystal at rev-vdW-DF2's lattice (a = 3.859 Å), and is 11.1 Å thick, with its lowest 67% of atoms held. In rev-vdW-DF2's tests of this slab with Cl, CO and an adatom, a finer k-mesh than the energies' moved an energy of adsorption by up to 0.02 eV (1.0%), a wider cell (where the site was the same) by 0.05 eV (2.3%), and more held layers by 0.06 eV (2.9%), where the percentages are of those energies' mean size.", "method": "Plane-wave PAW DFT in our DFT code. rev-vdW-DF2 made the structures and vibrations, from starts that learned potentials proposed, and r²SCAN+rVV10, optB88-vdW and RPBE are single points on those structures. optB88-vdW is close kin to rev-vdW-DF2, so their agreement shows little, and RPBE has no dispersion, so it binds large fragments too weakly. A star marks what is adsorbed. Each fragment is alone in its cell on a clean face, where a film that grows is crowded and rough. Energies are electronic, with no zero-point energy unless they say so. The slab is Ir96, with its lowest 64 atoms held, in a cell of 1.03 nm² by 30 Å, with a dipole correction. Its k-mesh is 2×2 shifted for structures and 3×3 shifted for energies, which are extrapolated from a Gaussian smearing of 0.2 eV. Each energy had a search for lower electronic states. rev-vdW-DF2's also tested for a magnet, and the other methods have spin only where it found one. Wavenumbers are with the slab held still, so by the reduced mass the stretch of a bond to one of its atoms is too low, by up to about half where that atom is much the lighter. Reactants and products are each at their lowest found, and apart, from runs that aren't among those timed here. Atoms count as bonded within 1.22 times the sum of their covalent radii plus 0.1 Å, and hollows of different stacking aren't told apart.", "search": "The learned potential PET-MAD began 64 scans, and refined the lowest, which it also tried at 24 other places. Another learned potential climbed from 32 copies of the lowest tops. DFT tried 1 of the lowest paths, and a lower one may exist. Moves between sites and conformers are taken to be faster than the step. One calculator jumped between all these structures, which is the likely cause of any warning on its trajectory's energy.", "known_errors": ["Against 15 barriers of small molecules on Ru, Rh, Ir and NiAl, derived from measurements (three are those of functionals that match molecular beams, one of them RPBE), the mean absolute error was 0.41 eV (46% of the mean size) in rev-vdW-DF2, 0.50 (55%) in r²SCAN+rVV10, 0.35 (39%) in optB88-vdW and 0.16 (18%) in RPBE. On average rev-vdW-DF2 put the 7 from the gas 0.56 eV (77%) too low, the 5 splittings on the surface 0.29 eV (31%) too low and the 3 recombinations 0.28 eV (22%) too high. In rev-vdW-DF2, 29 differences between them of over 0.2 eV (0.87 on average) were 58% off, and 86% had the right sign. So rev-vdW-DF2 missed our pass mark (0.2 eV and 25%, with differences under 50% off and 85% right in sign). RPBE met it. Trends between faces are barely tested. No measured case had a halogen, a precursor or a large ligand, or was on Mo or a silicide.", "In all 26 whole reactions that were checked against tabulated enthalpies (of metal halides, carbonyls and RuO₄), all four methods put the way from the gaseous precursor to the film too far uphill, by a mean 1.6 to 1.9 eV a molecule (47% to 57% of the mean size). Their spread doesn't show this error, and how it's shared among the steps is unknown.", "A random 162 steps were searched again on PET-MAD alone, about three times as hard and from another seed. In rev-vdW-DF2 its top was over 0.1 eV lower (about 14% of a typical barrier) in 24, and that much higher in 11. Only 10 of the lower ones were converged saddles that lead to the products, and those were at most 0.5 eV lower.", "As a test of the program alone, VASP made r²SCAN+rVV10 single points on the same structures for 1099 steps of smaller fragments without spin. Its barriers differed from our DFT code's by a mean 0.004 eV (0.6% of their mean size), and by at most 0.03."], "outcome": "The top is a saddle that was converged on DFT's forces, with a negative curvature along its mode. DFT relaxations from its two sides gave the structures before and after it. Those could stop at 0.05 eV/Å, so either may be a shelf and no true minimum. It's the highest point of a path of several stages, not all of which DFT followed.", "top_above_the_reactants_eV": {"rev-vdW-DF2": 1.69, "r²SCAN+rVV10": 1.78, "optB88-vdW": 1.67, "RPBE": 2.16, "range": "0.49 eV, 27% of their mean size (0.11 eV without RPBE)"}, "reaction_energy_eV": {"rev-vdW-DF2": 0.95, "r²SCAN+rVV10": 1.02, "optB88-vdW": 0.94, "RPBE": 1.4, "range": "0.46 eV, 43% of their mean size (0.08 eV without RPBE)", "signs": "agree"}, "rates": {"about": "By transition-state theory, at kT/h over the highest in free energy of the top and the two sides, with no tunnelling, diffusion or count of equivalent paths. Where two fragments meet, a constant is per site, and is to be multiplied by both coverages. The adsorbate's atoms vibrate harmonically on a rigid slab, with imaginary modes and those under 50 cm⁻¹ raised to that, which understates the entropy of what is loosely bound.", "°C": [200, 300, 400], "forward": {"rev-vdW-DF2_zero_point_change_to_the_top_eV": -0.06, "rev-vdW-DF2_prefactor_over_the_top_at_300_°C_per_s": "1.3e+12", "log10_rate_constant_per_s": {"rev-vdW-DF2": [-5.4, -2.3, -0.2], "r²SCAN+rVV10": [-6.2, -3.0, -0.8], "optB88-vdW": [-5.2, -2.1, 0.0], "RPBE": [-10.3, -6.4, -3.6], "range": [5.1, 4.3, 3.6], "range_without_RPBE": [1.0, 0.9, 0.8]}}, "backward": {"rev-vdW-DF2_zero_point_change_to_the_top_eV": -0.1, "rev-vdW-DF2_prefactor_over_the_top_at_300_°C_per_s": "2.6e+13", "log10_rate_constant_per_s": {"rev-vdW-DF2": [6.4, 7.7, 8.6], "r²SCAN+rVV10": [6.3, 7.6, 8.5], "optB88-vdW": [6.5, 7.8, 8.7], "RPBE": [6.2, 7.6, 8.5], "range": [0.3, 0.2, 0.2], "range_without_RPBE": [0.2, 0.2, 0.2]}}}, "in_rev-vdW-DF2": {"apart": {"Ir(CH2CHCH2)*": "Ir to 3 Ir", "O*": "O to 3 Ir", "Ir*": "Ir to 3 Ir", "CH2CH(CH2)O*": "C to 1 Ir (×2); O to 1 Ir"}, "along_the_path": {"before": {"eV_against_the_top_on_the_structures_mesh": -0.84, "parting_Ir1–C7_Å": 2.02, "forming_C5–O10_Å": 2.88, "bonded": "Ir to 3 Ir; C to 1 Ir (×2); O to 3 Ir"}, "top": {"eV_against_the_top_on_the_structures_mesh": 0.0, "parting_Ir1–C7_Å": 2.05, "forming_C5–O10_Å": 2.01, "bonded": "Ir to 3 Ir; C to 1 Ir; O to 3 Ir"}, "after": {"eV_against_the_top_on_the_structures_mesh": -0.67, "parting_Ir1–C7_Å": 2.03, "forming_C5–O10_Å": 1.45, "bonded": "Ir to 3 Ir; C to 1 Ir; O to 2 Ir"}}, "at_the_top": {"bonds_to_the_slab_Å": {"Ir1–Ir(s)": [2.43, 2.46, 2.73], "C2–Ir(s)": [2.21], "O10–Ir(s)": [2.05, 2.09, 2.35]}, "own_bonds_Å": {"C2–C5": 1.45, "Ir1–C7": 2.05, "C5–C7": 1.47}, "bader_charge_e": -0.65, "bader_charges_e": {"Ir1": 0.09, "C2": -0.12, "C5": 0.1, "C7": -0.15, "O10": -0.78}, "work_function_eV": {"clean": 5.75, "with_it": 4.64}, "d_band_centre_of_the_bonded_atoms_when_clean_eV": -2.13, "largest_move_of_a_slab_atom_Å": 0.15, "wavenumbers_cm-1": "431i 50 96 123 142 151 216 300 341 426 432 454 514 579 723 863 904 966 1022 1032 1120 1172 1328 1346 1407 2793 2946 2967 3027 3048", "structure_Å": "Ir1 0.00 0.00 1.93; C2 2.62 2.26 2.29; H3 2.92 1.23 2.55; H4 3.39 2.99 2.54; C5 1.33 2.59 2.86; H6 1.24 3.54 3.39; C7 0.40 1.51 3.26; H8 0.94 0.83 3.97; H9 -0.52 1.88 3.73; O10 0.21 3.52 1.47; Ir(s) -1.53 -0.37 0.03; Ir(s) -0.05 1.99 0.07; Ir(s) 1.47 -0.40 0.03; Ir(s) 2.73 2.05 0.09; Ir(s) 1.35 4.42 0.03; Ir(s) -1.42 4.41 0.03"}}, "run_times": ["a search for a fragment's poses with the learned potential PET-MAD (105 atoms): 838 s on 16 vCPUs (AMD EPYC).", "a search for a step's saddles with the learned potential PET-MAD (106 atoms): 6,200 s on 16 vCPUs (AMD EPYC).", "rev-vdW-DF2 search for a saddle and its ends in our DFT code, with the learned potential PET-MAD choosing the steps (106 atoms): 933 s on 16 vCPUs (AMD EPYC).", "rev-vdW-DF2 relaxation of a slab in our DFT code (96 atoms): 58 s on 16 vCPUs (AMD EPYC).", "rev-vdW-DF2 single point on a slab in our DFT code, with a search for lower electronic states, 3 runs (96 to 106 atoms): 37 to 612 s each on 16 vCPUs (AMD EPYC).", "r²SCAN+rVV10 single point on a slab in our DFT code, with a search for lower electronic states, 2 runs (96 to 106 atoms): 272 to 276 s each on 16 vCPUs (AMD EPYC).", "optB88-vdW single point on a slab in our DFT code, with a search for lower electronic states, 2 runs (96 to 106 atoms): 70 to 140 s each on 16 vCPUs (AMD EPYC).", "RPBE single point on a slab in our DFT code, with a search for lower electronic states, 2 runs (96 to 106 atoms): 52 to 88 s each on 16 vCPUs (AMD EPYC).", "searches for saddles and their ends with a learned potential, and not DFT (106 atoms): 20 s on one shared H100.", "rev-vdW-DF2 force constants of an adsorbate by finite differences in our DFT code, 2 runs (106 atoms): 819 to 1,051 s each on 16 vCPUs (AMD EPYC)."]}